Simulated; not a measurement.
{"material": "amorphous SiO₂/largely crystalline HfO₂ with an oxide layer of 75% Ta and 25% Gd", "family": "dipole layers between amorphous silica and largely crystalline hafnia", "design": {"dopant": "Gd", "codopant": "Ta", "share": 75}, "added_cations_1e14_per_cm2": {"Gd": 1.81, "Ta": 5.44}, "method": "Learned potentials made this structure. NEP89 quenched the two films, and PET-MAD relaxed them, and then, with every mass set to 25 u, melted the middle of the stack at 5000 K, held it at 3200 K for 4.5 ps, cooled it to 1400 K in 9 ps and then to 100 K, and relaxed it. r²SCAN in VASP at 420 eV (PAW, Γ point, dipole correction) then relaxed it for up to 12 steps, towards 0.12 eV/Å. Atoms tagged 0 stayed where the potentials put them, and those tagged 2 moved as one body. A threshold shift is the vacuum step of a blank, which is the same stack with a layer of HfO₂, less this stack's. The learned potential is poor for open 4f shells, so it melted Y in place of Gd, and only the DFT relaxation tells the two apart. There Gd is trivalent, with its 4f electrons held in the core, so their levels are left out of the gap. Our DFT code has no PAW file of Eu, Gd or Yb with 4f in the core, so VASP calculated these cells. The undoped ones are our DFT code's.", "check_against_measurements": "This method missed its check: for six elements, differences between mean shifts were 0.32 V off, where 0.25 was allowed and predicting no change gives 0.44. That supports a large change's direction, and not its size. The other quantities are unchecked. Measured with Gd alone, in other stacks: about −0.35 V from a cap of unknown dose, though +0.11 V without the gate's silicon overlayer (Caraveo-Frescas et al., Applied Physics Letters, 2012).", "limits": "There is no silicon channel, gate metal or fixed charge, and the layer was put at the interface by hand. The potentials have no explicit long-range electrostatics. PET-MAD's energies favour large dipoles more than r²SCAN's do, so it probably exaggerates differences between layers. The slab's free faces can set its gap. The melt's height is fixed by an assumed volume for each oxide, which the added thickness mostly repeats.", "note": "This is one small glass. Its step scatters from glass to glass by 0.6 to 1.2 V, depending on the layer, so only the mean of many is a prediction. A state's shares are of its weight inside VASP's PAW spheres, and another division would give other shares.", "zero_of_the_shifts": "The blank only adds HfO₂ to HfO₂, which should shift nothing, yet its vacuum step lies 0.26 ± 0.05 V from that of the stack with no layer, for an unknown cause. So the zero of these shifts is unsure by about that much, and those from the blank were mostly more negative than the measured ones. This layer's mean shift is negative from the blank and positive from the stack with no layer, so the calculation doesn't show which way it moves a threshold.", "threshold_shift_of_all_cells_V": {"mean": -0.2, "standard_error": 0.069, "cells": 125, "mean_from_the_stack_with_no_layer": 0.067}, "r2SCAN": {"vacuum_step_hafnia_less_silica_eV": -2.812, "slab_gap_eV": 2.941, "highest_filled_state_shares": {"O": 0.88, "Si": 0.01, "Hf": 0.0, "Ta": 0.0, "Gd": 0.11}, "lowest_empty_state_shares": {"O": 0.18, "Si": 0.0, "Hf": 0.8, "Ta": 0.02, "Gd": 0.0}, "threshold_shift_V": 1.287, "largest_force_left_eV_per_angstrom": 0.134, "dopants": {"Gd": {"effective_coordination_number": 3.74, "oxygen_bond_angstrom": 2.167, "share_of_its_oxygens_on_Si": 0.83, "share_of_its_oxygens_on_Hf": 0.0}, "Ta": {"effective_coordination_number": 4.98, "oxygen_bond_angstrom": 1.954, "share_of_its_oxygens_on_Si": 0.12, "share_of_its_oxygens_on_Hf": 0.68}}, "Si_O_Si_bridges": 43, "oxygens_on_one_Si": 10, "O_O_bonds": 0}, "structure_from_the_learned_potentials": {"cell_angstrom": [10.5, 10.5, 30.0], "elements": "O Si Si O O O Si O O O O Si O Si Si O Si Si O O O Si Si O O O O O O O O O Si O O O Si Si O O O Si O O O O Si O Si O Si O O O O Si O O Si Si O O Si Si O O Si O Si O O O Hf O O Hf O O Hf O O O Hf Hf Hf O O Hf O O Hf O O Hf O O O Hf O O O O O O Hf Hf O O O O O O O O O O O Hf Hf O O O O O O Hf Hf O O Hf O O Hf Hf Hf O O O O Hf O Hf Hf Hf O O Ta O O O Ta Gd Ta O O O O Ta Gd O O O O O Ta O O Ta O O", "tags": "11011110011110101111101110110111100101000000001100000110011111001001000012212211222112212211122211111112211121121222122111212212221122222111122111111111111111111111111111", "positions_angstrom": [[1.66, 2.482, 9.52], [1.69, 8.01, 9.557], [0.545, 3.571, 9.031], [0.799, 9.977, 12.286], [0.038, 4.58, 10.168], [5.685, 4.384, 12.74], [5.133, 1.307, 14.62], [4.433, 6.752, 5.444], [5.133, 9.379, 5.94], [9.043, 9.602, 10.75], [4.864, 5.527, 9.663], [10.113, 6.066, 10.656], [8.966, 0.493, 12.919], [8.955, 9.348, 7.08], [5.182, 9.722, 12.351], [5.259, 4.156, 5.5], [10.469, 7.083, 13.384], [9.689, 9.698, 12.245], [2.409, 6.804, 15.845], [4.462, 1.968, 9.784], [7.888, 2.889, 12.288], [8.358, 6.497, 8.334], [2.314, 10.034, 11.732], [7.764, 5.621, 12.348], [3.063, 3.651, 11.383], [4.256, 7.725, 7.881], [8.732, 6.414, 9.892], [10.346, 5.965, 12.238], [6.817, 6.023, 8.258], [5.675, 0.278, 13.487], [9.454, 8.339, 13.097], [5.994, 8.374, 12.452], [5.599, 0.781, 9.612], [9.848, 2.943, 8.056], [9.446, 10.3, 8.294], [1.514, 7.605, 13.412], [4.066, 5.213, 5.878], [2.99, 2.336, 10.498], [5.896, 3.523, 7.91], [5.955, 1.586, 5.985], [10.474, 4.151, 5.767], [6.244, 3.152, 6.364], [1.408, 8.662, 8.117], [2.59, 8.597, 5.877], [10.284, 9.016, 6.155], [8.441, 7.936, 7.654], [7.071, 4.252, 11.884], [9.56, 1.601, 10.611], [6.064, 0.06, 6.598], [7.864, 3.404, 6.178], [1.165, 8.214, 6.584], [2.559, 4.74, 5.43], [1.379, 4.453, 7.933], [7.258, 0.918, 9.666], [2.684, 1.051, 11.451], [1.242, 4.994, 6.382], [0.971, 6.608, 6.413], [2.562, 6.655, 9.502], [9.195, 1.963, 12.2], [8.809, 0.381, 9.742], [5.252, 10.273, 10.833], [6.91, 4.111, 10.248], [9.262, 3.897, 6.842], [3.867, 6.323, 8.671], [2.409, 9.163, 10.386], [5.434, 0.229, 8.098], [4.122, 8.143, 6.283], [0.39, 7.448, 10.283], [6.134, 4.733, 8.971], [9.126, 5.378, 7.484], [7.634, 10.082, 6.441], [3.843, 5.244, 7.477], [9.169, 10.138, 17.137], [5.477, 7.621, 22.753], [5.476, 10.344, 22.56], [2.089, 9.059, 20.64], [8.976, 7.62, 22.752], [7.228, 5.134, 24.514], [0.717, 5.802, 16.305], [8.92, 8.965, 18.82], [8.979, 10.344, 22.56], [0.226, 2.694, 24.564], [8.976, 3.842, 24.141], [10.099, 7.407, 19.319], [0.204, 2.625, 15.072], [3.726, 5.135, 24.515], [8.974, 2.37, 22.752], [2.087, 5.454, 20.077], [3.726, 7.943, 24.567], [7.226, 2.693, 24.57], [8.947, 10.309, 20.419], [0.947, 2.539, 18.322], [9.492, 3.488, 19.797], [8.978, 9.091, 24.143], [0.227, 7.943, 24.566], [0.227, 10.385, 24.517], [4.037, 6.382, 13.631], [9.266, 2.801, 17.922], [6.93, 3.921, 20.706], [6.254, 2.178, 15.446], [0.158, 5.94, 20.825], [6.904, 9.119, 20.491], [9.486, 1.466, 16.179], [0.225, 5.135, 24.515], [1.977, 3.841, 24.141], [5.561, 0.144, 20.34], [4.016, 5.982, 20.694], [3.705, 9.236, 17.62], [7.226, 10.384, 24.517], [2.783, 3.598, 20.354], [7.257, 1.073, 20.948], [8.978, 5.094, 22.557], [3.253, 1.62, 17.935], [1.977, 10.344, 22.56], [5.477, 5.095, 22.558], [5.477, 2.37, 22.754], [0.214, 1.155, 20.929], [5.477, 3.841, 24.141], [7.226, 6.506, 23.041], [0.026, 8.907, 20.782], [3.971, 1.455, 20.921], [5.834, 7.811, 18.233], [1.977, 2.369, 22.752], [2.018, 10.391, 19.266], [3.727, 2.694, 24.567], [3.726, 1.254, 23.043], [5.69, 7.551, 20.175], [7.227, 7.943, 24.568], [1.976, 5.095, 22.558], [1.977, 9.091, 24.142], [5.82, 0.44, 18.35], [4.202, 8.96, 20.582], [0.226, 6.505, 23.04], [5.477, 9.091, 24.143], [0.225, 1.255, 23.042], [1.976, 7.621, 22.75], [3.726, 10.385, 24.518], [1.833, 7.424, 19.568], [3.942, 2.179, 14.057], [1.856, 1.791, 19.898], [10.12, 6.391, 14.781], [7.226, 1.255, 23.043], [3.726, 6.506, 23.04], [4.908, 3.643, 20.775], [0.642, 9.842, 17.031], [10.363, 2.626, 13.134], [5.535, 9.132, 16.87], [1.773, 1.666, 15.917], [3.538, 9.398, 12.688], [4.704, 0.474, 16.043], [5.604, 2.159, 17.319], [6.23, 6.604, 13.461], [3.082, 7.813, 14.49], [8.691, 5.959, 19.057], [7.167, 6.465, 21.008], [5.141, 3.164, 18.979], [10.004, 4.028, 16.431], [2.51, 3.237, 17.037], [3.627, 4.128, 13.314], [7.37, 9.544, 16.44], [2.606, 9.568, 15.234], [4.285, 3.539, 16.62], [5.053, 8.137, 15.35], [7.31, 2.846, 17.674], [2.427, 10.421, 16.903], [9.055, 0.907, 18.691], [1.99, 4.907, 18.034], [8.52, 4.865, 20.551], [0.063, 7.152, 17.484], [1.812, 4.071, 15.341]]}, "structure_after_r2SCAN": {"cell_angstrom": [10.5, 10.5, 30.0], "elements": "O Si Si O O O Si O O O O Si O Si Si O Si Si O O O Si Si O O O O O O O O O Si O O O Si Si O O O Si O O O O Si O Si O Si O O O O Si O O Si Si O O Si Si O O Si O Si O O O Hf O O Hf O O Hf O O O Hf Hf Hf O O Hf O O Hf O O Hf O O O Hf O O O O O O Hf Hf O O O O O O O O O O O Hf Hf O O O O O O Hf Hf O O Hf O O Hf Hf Hf O O O O Hf O Hf Hf Hf O O Ta O O O Ta Gd Ta O O O O Ta Gd O O O O O Ta O O Ta O O", "tags": "11011110011110101111101110110111100101000000001100000110011111001001000012212211222112212211122211111112211121121222122111212212221122222111122111111111111111111111111111", "positions_angstrom": [[1.633, 2.435, 9.479], [1.678, 8.007, 9.555], [0.545, 3.571, 9.031], [0.757, 9.984, 12.313], [0.049, 4.567, 10.178], [5.585, 4.326, 12.713], [4.984, 1.249, 14.598], [4.433, 6.752, 5.444], [5.133, 9.379, 5.94], [9.031, 9.596, 10.736], [4.87, 5.535, 9.664], [10.099, 6.051, 10.642], [8.922, 0.485, 12.916], [8.955, 9.348, 7.08], [5.116, 9.672, 12.346], [5.259, 4.156, 5.5], [10.356, 7.064, 13.357], [9.652, 9.696, 12.235], [2.22, 6.736, 15.798], [4.444, 1.927, 9.782], [7.779, 2.824, 12.289], [8.358, 6.497, 8.334], [2.264, 10.041, 11.733], [7.696, 5.55, 12.422], [3.028, 3.651, 11.281], [4.256, 7.725, 7.881], [8.715, 6.402, 9.897], [10.245, 5.933, 12.231], [6.817, 6.023, 8.258], [5.587, 0.239, 13.485], [9.375, 8.342, 13.084], [5.907, 8.311, 12.481], [5.585, 0.747, 9.617], [9.848, 2.943, 8.056], [9.446, 10.3, 8.294], [1.405, 7.566, 13.356], [4.066, 5.213, 5.878], [2.962, 2.302, 10.447], [5.896, 3.523, 7.91], [5.955, 1.586, 5.985], [10.474, 4.151, 5.767], [6.244, 3.152, 6.364], [1.408, 8.662, 8.117], [2.59, 8.597, 5.877], [10.284, 9.016, 6.155], [8.441, 7.936, 7.654], [6.994, 4.207, 11.889], [9.526, 1.6, 10.606], [6.064, 0.06, 6.598], [7.864, 3.404, 6.178], [1.165, 8.214, 6.584], [2.559, 4.74, 5.43], [1.379, 4.453, 7.933], [7.24, 0.889, 9.677], [2.647, 1.055, 11.45], [1.242, 4.994, 6.382], [0.971, 6.608, 6.413], [2.571, 6.666, 9.514], [9.12, 1.951, 12.178], [8.795, 0.372, 9.726], [5.231, 10.233, 10.836], [6.894, 4.102, 10.254], [9.262, 3.897, 6.842], [3.867, 6.323, 8.671], [2.354, 9.184, 10.386], [5.434, 0.229, 8.098], [4.122, 8.143, 6.283], [0.387, 7.429, 10.294], [6.134, 4.733, 8.971], [9.126, 5.378, 7.484], [7.634, 10.082, 6.441], [3.843, 5.244, 7.477], [8.951, 10.076, 17.103], [5.19, 7.482, 22.696], [5.188, 10.205, 22.503], [1.808, 8.942, 20.609], [8.689, 7.481, 22.695], [6.941, 4.995, 24.457], [0.546, 5.735, 16.273], [8.699, 8.91, 18.781], [8.692, 10.205, 22.503], [-0.062, 2.555, 24.507], [8.689, 3.702, 24.084], [9.814, 7.316, 19.291], [0.021, 2.575, 15.053], [3.438, 4.996, 24.458], [8.687, 2.231, 22.695], [1.814, 5.347, 20.05], [3.438, 7.804, 24.51], [6.939, 2.554, 24.513], [8.716, 10.242, 20.359], [0.715, 2.469, 18.305], [9.245, 3.403, 19.738], [8.69, 8.952, 24.086], [-0.06, 7.804, 24.509], [-0.06, 10.246, 24.46], [3.935, 6.338, 13.626], [9.063, 2.719, 17.858], [6.67, 3.78, 20.718], [6.09, 2.139, 15.428], [-0.133, 5.828, 20.794], [6.589, 8.979, 20.424], [9.311, 1.404, 16.163], [-0.062, 4.996, 24.458], [1.69, 3.702, 24.084], [5.282, -0.0, 20.295], [3.709, 5.9, 20.685], [3.486, 9.198, 17.614], [6.939, 10.244, 24.46], [2.537, 3.495, 20.317], [6.978, 0.925, 20.911], [8.691, 4.955, 22.5], [3.001, 1.519, 17.943], [1.69, 10.204, 22.503], [5.19, 4.956, 22.501], [5.19, 2.231, 22.697], [-0.059, 1.05, 20.884], [5.19, 3.702, 24.084], [6.939, 6.367, 22.984], [-0.246, 8.806, 20.761], [3.689, 1.315, 20.887], [5.576, 7.681, 18.201], [1.69, 2.23, 22.695], [1.731, 10.287, 19.264], [3.439, 2.555, 24.51], [3.439, 1.115, 22.986], [5.389, 7.425, 20.133], [6.94, 7.803, 24.511], [1.688, 4.955, 22.501], [1.69, 8.951, 24.085], [5.604, 0.337, 18.336], [3.915, 8.84, 20.537], [-0.062, 6.366, 22.983], [5.19, 8.952, 24.086], [-0.062, 1.116, 22.984], [1.689, 7.482, 22.693], [3.439, 10.246, 24.461], [1.544, 7.306, 19.565], [3.784, 2.112, 14.04], [1.615, 1.686, 19.861], [9.997, 6.389, 14.764], [6.938, 1.116, 22.986], [3.439, 6.367, 22.983], [4.648, 3.505, 20.756], [0.408, 9.746, 16.998], [10.261, 2.654, 13.12], [5.325, 9.071, 16.892], [1.574, 1.595, 15.898], [3.469, 9.372, 12.69], [4.543, 0.43, 16.03], [5.422, 2.075, 17.292], [6.168, 6.545, 13.534], [2.948, 7.748, 14.454], [8.387, 5.899, 19.028], [6.849, 6.33, 20.97], [4.914, 3.004, 18.995], [9.792, 3.973, 16.391], [2.307, 3.157, 17.042], [3.497, 4.084, 13.253], [7.155, 9.492, 16.436], [2.408, 9.512, 15.192], [4.1, 3.456, 16.644], [4.846, 8.119, 15.353], [7.106, 2.816, 17.677], [2.189, 10.34, 16.85], [8.82, 0.842, 18.646], [1.776, 4.834, 18.029], [8.244, 4.754, 20.498], [-0.165, 7.012, 17.492], [1.605, 3.996, 15.364]]}, "run_times": ["melt and quench of 2 cells with the learned potential PET-MAD, 64 runs (170 atoms): 2,797 to 6,468 s each on 4 vCPUs (AMD EPYC, Intel Xeon).", "r²SCAN relaxation in VASP, 127 runs (170 atoms): 1,144 to 11,300 s each on 16 vCPUs (AMD EPYC, Intel Xeon).", "HSE06 single point in VASP, 4 runs (170 atoms): 1,618 to 2,633 s each on 16 vCPUs (AMD EPYC)."]}